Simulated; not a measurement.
{"formula": "Ca2AgRuO6", "space_group": "R3", "property": "lattice thermal conductivity", "of": {"temperature_K": 600}, "method": {"name": "the phonons' Boltzmann equation with three-phonon, four-phonon and isotope scattering but none by spins, and wave-like tunnelling between branches, on forces from r²SCAN", "program": "The DFT code, phono3py 4.13 and FourPhonon 1.3, with our own scripts for the force constants", "known_error": "In our test of r²SCAN near 300 K on 7 crystals with such strongly damped phonons, it was typically a factor of 1.4 from the measured value, and mostly too low. None of those was a metal or a magnet, or held hydrogen."}, "notes": ["The crystal is taken as perfectly ordered, and any mixing of its elements on one kind of site, as in a solid solution, would usually lower the conductivity, and greatly if their masses differ widely.", "The conductivity is a mean over directions, for the perfect lattice as it is at 0 K, whether or not that survives to this temperature.", "The force constants were fitted to the forces in 142 randomly displaced supercells, without the long-range forces of Born charges, for which the crystal's gap in r²SCAN is too narrow.", "The forces are those of the ferrimagnetic state that was calculated, at 0 K. Heat that the spins carry is left out, and so is their scattering of phonons. That scattering would lower the lattice's part, above all where the spins are disordered. In our test at 300 K, MnF₂, MnO and MnTe, and NiO and Fe₂O₃ with a U, came out at 0.7 to 1.4 times their measured conductivities, but Cr₂O₃ at 3.4 times.", "The strongest bonds set the cubic forces' share, which says little of a loosely held atom.", "The carriers' medians are weighted by the heat that each mode carries, and that of the free path needn't be the product of the other two. These medians follow whichever modes still carry the heat, so more scattering can raise them.", "Branches are counted from the lowest at each wavevector.", "The phonons' mesh has 1,215 wavevectors, and a listed mode's share of the heat is that of all its equivalent wavevectors together. The modes nearest Γ also stand for the longer waves that the mesh misses, so their shares, and those of the lowest frequencies, depend on the mesh.", "Tunnelling between branches is in the conductivity, and is left out of the shares of the heat and of the medians.", "An element's sites are numbered in the order in which the structure lists them.", "The heat capacity and the diffusivity too are the vibrations' alone.", "Wavevectors q are in the reciprocal axes of the conventional cell.", "The remaining notes are on the crystal's structure and ground state.", "r²SCAN can choose the wrong magnetic order, or give one to a crystal that really has none."], "caution": "Some of these results are doubtful; see the notes after them.", "values": {"conductivity_W_per_m_K": 2.0, "conductivity_by_axis_W_per_m_K": {"a": 2.1, "b": 2.1, "c": 1.8}, "isotopically_pure_conductivity_W_per_m_K": 2.0, "conductivity_in_100_nm_grains_W_per_m_K": 1.8, "conductivity_by_axis_within_one_100_nm_grain_W_per_m_K": {"a": 1.9, "b": 1.9, "c": 1.6}, "frequency_below_which_heat_is_carried_in_100_nm_grains_cm-1": {"50%": 65, "90%": 173}, "percent_of_heat_by_the_lowest_three_branches_in_100_nm_grains": 74, "lattice_thermal_diffusivity_mm2_per_s": 0.64, "isochoric_heat_capacity_MJ_per_m3_K": 3.12, "heat_carriers": {"median_free_path_nm": 9.9, "median_speed_km_per_s": 2.7, "median_lifetime_ps": 3.0, "percent_of_heat_capacity_that_carries_half_the_heat": 0.73}, "frequency_below_which_heat_is_carried_cm-1": {"50%": 57, "90%": 155}, "percent_of_heat_by_frequency_cm-1": {"0 to 25": 13, "25 to 50": 26, "50 to 75": 24, "75 to 100": 14, "100 to 125": 7, "125 to 150": 5, "150 to 175": 3, "175 to 200": 2, "200 to 225": 2, "over 225": 5}, "percent_of_heat_by_branch": {"1": 21, "2": 28, "3": 29, "4": 5, "5": 3, "6": 3, "7 to 30": 11}, "modes_that_carry_the_most_heat": [{"branch": 3, "at": "q = (1/9, 0, 0)", "equivalent_wavevectors": 6, "frequency_cm-1": 46, "speed_km_per_s": 5.9, "lifetime_ps": 7.6, "percent_of_heat": 6.3}, {"branch": 3, "at": "q = (1/9, 0, 1/5)", "equivalent_wavevectors": 6, "frequency_cm-1": 52, "speed_km_per_s": 5.7, "lifetime_ps": 6.2, "percent_of_heat": 3.7}, {"branch": 2, "at": "q = (0, 1/9, 1/5)", "equivalent_wavevectors": 6, "frequency_cm-1": 26, "speed_km_per_s": 2.9, "lifetime_ps": 20, "percent_of_heat": 3.2}, {"branch": 3, "at": "q = (0, 1/9, 1/5)", "equivalent_wavevectors": 6, "frequency_cm-1": 52, "speed_km_per_s": 5.7, "lifetime_ps": 4.2, "percent_of_heat": 2.6}, {"branch": 2, "at": "q = (1/9, 0, 0)", "equivalent_wavevectors": 6, "frequency_cm-1": 24, "speed_km_per_s": 2.9, "lifetime_ps": 12, "percent_of_heat": 2.4}, {"branch": 1, "at": "q = (0, 1/9, 1/5)", "equivalent_wavevectors": 6, "frequency_cm-1": 24, "speed_km_per_s": 2.7, "lifetime_ps": 17, "percent_of_heat": 2.3}, {"branch": 1, "at": "q = (1/9, 0, 0)", "equivalent_wavevectors": 6, "frequency_cm-1": 19, "speed_km_per_s": 2.7, "lifetime_ps": 13, "percent_of_heat": 2.3}, {"branch": 3, "at": "q = (0, 0, 1/5)", "equivalent_wavevectors": 2, "frequency_cm-1": 23, "speed_km_per_s": 4.7, "lifetime_ps": 22, "percent_of_heat": 2.2}], "heat_capacity_weighted_anharmonic_linewidth_percent_of_frequency": 7.1, "cubic_forces_at_classical_thermal_displacements_percent_of_harmonic": 27, "four_phonon_percent_of_heat_carrying_phonons_scattering": 11, "tunnelling_percent_of_conductivity": 28}, "structure": {"cell": {"a": 5.604, "c": 13.826}, "sites": [["Ag", "3a", 0, 0, 0], ["Ca", "3a", 0, 0, 0.2308], ["Ca", "3a", 0, 0, 0.7328], ["Ru", "3a", 0, 0, 0.5077], ["O", "9b", 0.0356, 0.7497, 0.6], ["O", "9b", 0.0769, 0.3458, 0.1086]], "relaxed_in": "r²SCAN", "starting_structure": "a calculated one from the Alexandria database"}, "ground_state": {"method": "r²SCAN", "program": "dft", "energy_above_hull_meV_per_atom": 80, "magnetic_order": "ferrimagnetic"}, "notes_on_the_results": {"notes": ["The conductivity would be 9% higher without four-phonon scattering, and unchanged in the relaxation-time approximation.", "Our own correction for the longest sound waves, which phono3py's mesh samples poorly, gives 9% of the conductivity.", "The grains' walls are taken to scatter every phonon. The conductivity in grains includes 0.55 W/(m K) of tunnelling, which was calculated again with the walls' scattering added to the modes' widths. The values by axis within one grain include tunnelling.", "Tunnelling isn't calculated again for the mean values without four-phonon scattering and with one isotope of each element, but is held at 0.55 W/(m K).", "By the fitted force constants, the lowest optical mode at Γ is 145 cm⁻¹, moving the atoms mostly along c, with 48% of its kinetic energy on Ag, 22% on Ca (12% on Ca2), 16% on Ru and 14% on O; and the lowest mode of the waves that double the cell, at q = (0, 1/2, 1), is 74 cm⁻¹, with 28% of its kinetic energy on Ca (16% on Ca1 and 12% on Ca2), 28% on O (14% on O2 and 14% on O1), 24% on Ag and 20% on Ru. A mode can be low because its atoms are heavy, so these shares needn't show which atom is held most loosely.", "At 600 K its phonons are strongly damped. Heat then also shifts their frequencies, which is left out, and can change the value by a third or more.", "A separate calculation of its harmonic spectrum, by frozen waves, found no imaginary mode at its own wavevectors.", "The remaining notes are on the crystal's structure and ground state.", "Without a U, the gap in r²SCAN of a compound with moments on an open d shell can be several times too narrow.", "The ground state leaves out spin–orbit coupling, which is strong on Ru, and can change or remove the moments, and with them the order and any gap."]}, "run_times": {"this_property": ["Drawing of randomly displaced supercells: 2 s on 4 vCPUs (AMD EPYC).", "r²SCAN single point, 146 runs (spin-polarised): from 18 s (30 atoms, 50 k-points) to 1.8 min (50 atoms, 72 k-points) on 16 vCPUs, summing to 1.8 h.", "phono3py and FourPhonon, phonon Boltzmann transport with three-phonon scattering and randomly sampled four-phonon processes, after a fit of force constants to given forces (10 atoms, 1,215 three-phonon q-points): 6.0 min on 16 vCPUs (AMD EPYC).", "Together these used 31 vCPU-hours."]}}